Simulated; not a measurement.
{"formula": "La2Sc2Si2O", "space_group": "I4/mmm", "property": "magnetic ground state among collinear orders", "method": {"name": "r²SCAN", "program": "dft", "known_error": "On metals with no moment on V to Ni or in an f shell in our tests, it told rightly whether a magnet has a net moment or is an antiferromagnet in 4 of 7, gave moments to 7 of 18 that have no magnetic order, and made weak magnets' moments several times too large. Its competing phases and elements may have used one too. Put on one zero, their energies agreed within 0.13 meV per atom in nine of ten, but about one magnetic run in fifty ended in another state."}, "notes": ["The moments are spins alone, and a site's is that within a sphere whose radius is about 0.4 of its atom's shortest bond.", "The polarisation is averaged over about 0.1 eV.", "r²SCAN can give a metal moments that are too large, or that the real one lacks, and can choose the wrong order."], "caution": "Some of these results are doubtful; see the notes after them.", "structure": {"cell": {"a": 4.316, "c": 16.251}, "sites": [["La", "4e", 0, 0, 0.1736], ["Sc", "4c", 0, 0.5, 0], ["Si", "4e", 0, 0, 0.3803], ["O", "2a", 0, 0, 0]], "relaxed_in": "r²SCAN", "starting_structure": "a calculated one from the Alexandria database"}, "values": {"magnetic_order": "ferromagnetic", "kind_of_order_is_decided_in_this_method": true, "net_moment_μB_per_formula_unit": 1.65, "magnetisation_T": 0.13, "site_moments_μB": {"La": 0.18, "Sc": 0.09}, "spin_polarisation_at_fermi_level_percent": 38, "list_of_orders": [{"order": "parallel spins", "energy_meV_per_magnetic_atom": 0}, {"order": "spins opposed in all of the La–La pairs at 5.65 Å", "energy_meV_per_magnetic_atom": 8.6}, {"order": "no moments", "energy_meV_per_magnetic_atom": 89}]}, "ground_state": {"method": "r²SCAN", "program": "dft", "energy_above_hull_meV_per_atom": 0}, "notes_on_the_results": {"notes": ["By their coarse meshes of k-points, the list's energies can be several meV off.", "The pairs that O bridges at over 140° are La–O–La at 5.64 Å (180°).", "This is the lowest state found from nine collinear starts. The list's distances and energies, per La, are from rougher runs with fewer k-points, on the structure relaxed from parallel spins. With the two compared states relaxed and with the full k-points, the best other state lies 8.0 meV per La higher. Most of the moment lies outside the spheres of the atoms that count as magnetic, so these energies aren't couplings between those atoms' spins."]}}